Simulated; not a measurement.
{"formula": "BiScIn2O6", "space_group": "R3", "property": "electronic permittivity and Born charges", "method": {"name": "HSE06 perturbation theory, with the ions held, on the structure from r²SCAN", "program": "dft", "known_error": "In our tests of HSE06 on 19 crystals without moments, the electronic permittivity was typically 2% from the measured one, and at worst 35% too low."}, "notes": ["The indices and the reflectance, at normal incidence, hold well below the gap and above the vibrations, and the polarisability is by Clausius and Mossotti's relation. A single permittivity is a mean over directions, and the single index and the reflectance follow from the mean electronic permittivity. The principal indices are listed lowest first, and the birefringence is their spread.", "Tensors have x along a and y in the plane of a and b, and a Born tensor is that of the atom at its site's listed position, with a row for each direction of the field. An element's sites are numbered in the structure's order.", "The structure's stability wasn't tested in HSE06.", "The values leave out spin–orbit coupling.", "The remaining notes are on the crystal's structure and ground state.", "With spin–orbit coupling a gap in r²SCAN is usually too narrow, so it needn't be nearer the real one than the gap without."], "structure": {"cell": {"a": 5.605, "c": 14.685}, "sites": [["Bi", "3a", 0, 0, 0], ["Sc", "3a", 0, 0, 0.4883], ["In", "3a", 0, 0, 0.2759], ["In", "3a", 0, 0, 0.7814], ["O", "9b", 0.0265, 0.6689, 0.5479], ["O", "9b", 0.0344, 0.2954, 0.3859]], "relaxed_in": "r²SCAN", "starting_structure": "a calculated one from the Alexandria database"}, "values": {"electronic_permittivity": 4.74, "refractive_index": 2.18, "principal_refractive_indices": [2.134, 2.198, 2.198], "birefringence": 0.064, "reflectance_below_the_gap": 0.137, "electronic_polarisability_Å3_per_formula_unit": 17.6, "electronic_permittivity_tensor": [[4.83, 0, 0], [0, 4.83, 0], [0, 0, 4.56]], "born_charges_e": [{"site": "Bi", "mean": 4.58, "tensor": [[4.9, 0.07, 0], [-0.07, 4.9, 0], [0, 0, 3.93]]}, {"site": "Sc", "mean": 4.04, "tensor": [[4.04, -0.45, 0], [0.45, 4.04, 0], [0, 0, 4.05]]}, {"site": "In1", "mean": 3.43, "tensor": [[3.59, 0.1, 0], [-0.1, 3.59, 0], [0, 0, 3.13]]}, {"site": "In2", "mean": 3.45, "tensor": [[3.38, 0.11, 0], [-0.11, 3.38, 0], [0, 0, 3.6]]}, {"site": "O1", "mean": -2.59, "tensor": [[-2.88, 0.13, -0.57], [0.14, -2.29, 0.59], [-0.48, 0.69, -2.62]]}, {"site": "O2", "mean": -2.58, "tensor": [[-3.11, 0.32, -0.75], [0.19, -2.33, -0.06], [-0.9, -0.13, -2.28]]}]}, "ground_state": {"method": "r²SCAN", "program": "dft", "energy_above_hull_meV_per_atom": 78, "magnetic_order": "none"}, "notes_on_the_results": {"notes": ["The remaining notes are on the crystal's structure and ground state.", "Without spin–orbit coupling, a wide gap in r²SCAN of an oxide of Bi is typically within about 10% of the measured edge of absorption."]}, "run_times": {"this_property": ["HSE06 single point (10 atoms, 25 k-points): 11 s on 16 vCPUs (Intel Xeon).", "HSE06 DFPT permittivity and Born charges with their ground state (10 atoms, 25 k-points, further k-points of its own for the field's response): 46 s on 16 vCPUs (Intel Xeon).", "Together these used 15 vCPU-minutes."]}}